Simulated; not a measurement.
{"formula": "CaReN3", "space_group": "C2/c", "property": "band gap", "method": {"name": "HSE06, without phonons or spin–orbit coupling, but for the values that name the coupling", "program": "dft", "known_error": "In our tests on 150 semiconductors to which it gave 1 to 4 eV, HSE06 missed the measured gap by 0.3 eV on average, and was up to about 1 eV too narrow in ionic ones."}, "notes": ["The change that spin–orbit coupling makes to the gap is from HSE06 made self-consistent with it.", "Coordinates of k are in the reciprocal axes of the conventional cell."], "structure": {"cell": {"a": 10.902, "b": 9.774, "c": 6.191, "beta": 110.21}, "sites": [["Ca", "4e", 0, 0.0865, 0.25], ["Ca", "4e", 0, 0.6994, 0.25], ["Re", "8f", 0.2095, 0.4109, 0.2347], ["N", "8f", 0.1193, 0.1087, 0.6608], ["N", "8f", 0.1358, 0.2524, 0.1654], ["N", "8f", 0.1494, 0.4958, 0.4544]], "relaxed_in": "r²SCAN", "starting_structure": "a calculated one from the Materials Project"}, "values": {"band_gap_eV": 2.84, "gap_type": "indirect", "valence_top_at": "Γ", "conduction_bottom_at": "zone-boundary point k = (1, 0, 0)", "least_direct_gap_eV": 2.96, "least_direct_gap_at": "Γ", "band_gap_with_spin_orbit_eV": 2.8, "least_direct_gap_with_spin_orbit_eV": 2.9}, "ground_state": {"method": "r²SCAN", "program": "dft", "energy_above_hull_meV_per_atom": 0, "band_gap_eV": 2.24, "band_gap_with_spin_orbit_eV": 2.19, "magnetic_order": "none"}, "run_times": {"this_property": ["HSE06 single point with band energies (20 atoms, 36 k-points, bands at 6 k-points): 31 s on 16 vCPUs (AMD EPYC).", "HSE06 single point (20 atoms, 12 k-points): 11 s on 16 vCPUs (AMD EPYC).", "HSE06+SOC single point (20 atoms, 12 k-points): 52 s on 16 vCPUs (AMD EPYC).", "Together these used 25 vCPU-minutes."]}}